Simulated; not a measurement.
{"formula": "ZrS", "space_group": "P-6m2", "property": "Bader charges", "method": {"name": "r²SCAN, with Bader's analysis of the density", "program": "our DFT code", "known_error": "In our tests on over 100 crystals, our DFT code's and VASP's mean charges of an element differed by 0.01 e in the median, and by about 0.3 e at most, in perchlorates, where our DFT code's match a calculation with all the electrons."}, "notes": ["A Bader charge is not an oxidation state: in a salt it's usually smaller, and in an alloy it also counts how the atoms share the space.", "Our own script averages the atoms' charges, and gives any maximum of the density on a bond between two like atoms of a non-metal or metalloid to those atoms.", "Electrons between the atoms, as in an electride, count as an atom's unless the density has a maximum there."], "values": {"mean_charges_e": {"Zr": 1.41, "S": -1.41}, "mean_basin_volumes_Å3": {"Zr": 15.5, "S": 20.4}}, "structure": {"cell": {"a": 3.455, "c": 3.462}, "sites": [["Zr", "1a", 0, 0, 0], ["S", "1d", "1/3", "2/3", 0.5]], "relaxed_in": "r²SCAN", "starting_structure": "a calculated one from the Alexandria database"}, "ground_state": {"method": "r²SCAN", "program": "our DFT code", "energy_above_hull_meV_per_atom": 0, "magnetic_order": "none"}, "run_times": {"this_property": ["Our DFT code, r²SCAN single point with Bader charges (2 atoms, 19×19×19 k-mesh): 8 s on 4 vCPUs (AMD EPYC)."]}}